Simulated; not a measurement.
{"material": "A free film of polar orthorhombic (Pca2₁) ZrO2 with (011) faces, 8 layers of cations thick, at its crystal's own lattice, with 1 × (NH3 taken up) on each face of the cell", "series": ["A free film of polar orthorhombic (Pca2₁) ZrO2 with (011) faces, 8 layers of cations thick, at its crystal's own lattice, with both faces ended alike. What changes is the ending.", "A free film of a compound in the phase polar orthorhombic (Pca2₁) with (011) faces, 8 layers of cations thick, at its crystal's own lattice, with 1 × (NH3 taken up) on each face of the cell. What changes is the compound.", "A free film of ZrO2 with faces that come from the fluorite cube's {110}, 8 layers of cations thick, at its crystal's own lattice, with 1 × (NH3 taken up) on each face of the cell. What changes is the phase and its face.", "A free film of polar orthorhombic (Pca2₁) ZrO2 with (011) faces, 8 layers of cations thick, at its crystal's own lattice, with n × (NH3 taken up) on each face of the cell. What changes is the number n."], "method": "Plane-wave PAW DFT in VASP 6.6.1, with static nuclei and a 600 eV cutoff, on a neutral periodic film of Zr16O32H6N2 with 14 Å of vacuum and a dipole correction. It was cut from the crystal's r²SCAN+rVV10 structure (indexed on a cell of 5.273, 5.062 and 5.085 Å at 90.0°, 90.0° and 90.0°), with a face of 5.273 × 7.175 Å at 90.0°. Energies are on a 2×1 k-mesh that is shifted off Γ. Levels are on a 2×2 one with Γ, which can miss a band's edge, and so are HSE06's energies, as differences from r²SCAN+rVV10's. One-shot HSE06 is HSE06's energy and levels on r²SCAN+rVV10's orbitals, without self-consistency. There is no vibrational energy, substrate or electrode. The learned potential PET-MAD, with an electrostatic term of ours, relaxed 1038 arrangements of a face on 1 cut of the crystal, with the inside held, and then 61 whole films. It also relaxed 1 start made from the forms that like films take at another thickness or strain, in a smaller cell or in a like compound. With steps from PET-MAD, r²SCAN+rVV10 relaxed 4 structures, and this is the lowest that keeps the phase. The others ended +0.03, -1.10 and -1.51 eV from it. No larger cell was searched, and no other phase unless this film or a like one fell into it. Every atom was free, with no symmetry. The other functionals' values are single points on that structure and on its crystal's. By our own marks, a film keeps its phase if at most a twentieth of its middle layers' bonds break, as few are new, and as vectors they lie within 0.35 Å of the crystal's on average. A bond that moves by over 1.2 Å counts as broken.", "known_errors": ["r²SCAN+rVV10's adsorption energies of water, with no vibrations, against 10 heats measured on oxides' powders: 39% off on average (our mark is 25%), and 10 are too large in size; the changes between them are 59% off (mark 50%), and 26 of 33 go the right way. This missed our marks.", "r²SCAN+rVV10's adsorption energies of water and ammonia, with no vibrations, against 6 from thermal desorption off single faces of TiO2 and MgO: 24% off on average (our mark is 25%), and 5 are too large in size; the changes between them are 40% off (mark 50%), and 6 of 6 go the right way. This met our marks.", "r²SCAN+rVV10's surface energies with water, against 7 measured on powders: 62% off on average (our mark is 25%), and 0 are too large in size; the changes between them are 92% off (mark 50%), and 13 of 17 go the right way. This missed our marks.", "The crystals' ionisation energies in HSE06, one-shot or self-consistent, against 9 from photoemission on oxides and GaN: 7% off on average (our mark is 10%), and 3 are too large in size; the changes between them are 71% off (mark 50%), and 24 of 27 go the right way. This missed our marks.", "A search with twice the effort, from another seed, found a lower form, by over 0.02 J/m², in 3 of 34 films with an ending or moved ions that keep their phase. The largest gain was 0.09 J/m², or 8% of their mean surface energy.", "The records give the forms so found, but a film with no such start may have missed as much.", "With hydrogen on the faces, the levels depend on which of several nearly tied arrangements is lowest. In 33 of our first 94 watered films with several forms, those within 0.1 eV of each other differed by over 0.5 eV in the vacuum's step, and by up to 1.9 eV, or 30% of an ionisation energy.", "In PBEsol, Quantum ESPRESSO's energies for each area differ from VASP's by 1.1% on average, in 82 of our bare films.", "On average over the 319 of our bare ZrO2 films that had both, one-shot HSE06 differs from self-consistent HSE06 by 0.2% in the energy for each area, +0.05 eV (+0.6%) in the ionisation energy and +0.12 eV (+2.4%) in the gap."], "doubts": ["Some of these results are doubtful; see the notes after them."], "thickness_at_the_crystal's_density_nm": 1.43, "r²SCAN+rVV10_phase": "Of the 81 bonds that its middle has as cut, it has broken 0, and it has made 1 new. As vectors they lie 0.19 Å from the crystal's. The coordination there is 6.4. So it keeps its phase. It is only metastable, as another film that was found lies 1.51 eV a cell (94 meV per cation) lower in r²SCAN+rVV10, at the same lattice. Of the 81 bonds that that one's middle has as cut, it has broken 9, and it has made 9 new. As vectors they lie 0.65 Å from the crystal's. The coordination there is 6.3. So it has left its phase, as it was cut. Of the compound's crystals that we calculated, each turned and strained to fit, the nearest to its middle is tetragonal (P4₂/nmc), with the atoms a root-mean-square 0.23 Å off, and the next is cubic P-43m (the rhombohedral R3m phase before any strain), at 0.31 Å. That is no close fit.", "energies": {"about": "The film's energy over that of its crystal and the gases, for the area of its two faces, so it's their mean. The cell takes up 2 NH3, as free molecules at 0 K.", "excess_energy_J_per_m2": {"r²SCAN+rVV10": 1.384, "r²SCAN": 1.202, "PBEsol": 1.107, "LDA": 1.19, "one-shot HSE06": 1.112, "spread_as_percent_of_the_main_value": 20}, "the_compound's_usual_phase": "monoclinic (P2₁/c)", "the_film's_energy_over_that_phase's_crystal_and_the_gases_meV_per_cation": {"r²SCAN+rVV10": 443.4, "r²SCAN": 404.7, "PBEsol": 379.2, "LDA": 391.3, "one-shot HSE06": 390.5}, "its_own_crystal's_part_of_that_meV_per_cation": {"r²SCAN+rVV10": 34.8, "r²SCAN": 50.0, "PBEsol": 52.3, "LDA": 40.1, "one-shot HSE06": 62.4}, "coverage": "2.64 × (NH3 taken up) per nm²", "energy_of_the_change_from_the_bare_film_eV": {"for": "each (NH3 taken up)", "r²SCAN+rVV10": -1.306, "r²SCAN": -1.153, "PBEsol": -1.1, "LDA": -1.445, "one-shot HSE06": -1.076, "methods_agree_on_the_sign": "yes"}}, "r²SCAN+rVV10_stress": {"about": "The film's stress beyond its crystal's, as the mean of its two faces. It's positive where a face would shrink, and x is along the cell's first axis.", "excess_stress_N_per_m": {"xx": -1.07, "yy": 0.39, "xy": -0.1}}, "r²SCAN+rVV10_polarisation": {"the_crystal's_bound_charge_by_formal_charges": "0.91 e on each face of the cell (39 μC/cm²), positive on the bottom", "cations'_mean_shift_against_the_anions_along_x_y_and_the_normal_A": {"in_the_crystal": [0.0, 0.205, -0.204], "in_the_film's_middle": [-0.003, 0.19, -0.059]}, "about_that_shift": "The film's is the crystal's, plus the mean change in each middle cation's offset from the centre of the 8 anions that are its nearest in the unstrained crystal.", "that_shift_in_the_middle_along_the_crystal's_as_percent_of_it": 61}, "levels_eV": {"the_top's_vacuum_over_the_bottom's": {"r²SCAN+rVV10": 1.94, "r²SCAN": 1.94, "PBEsol": 1.78, "LDA": 1.81}, "about_the_edges": "Against the vacuum beside each face. The film's own edges are its last filled and first empty levels, wherever in the film they lie. The crystal's edges are those of the bulk, placed by the mean potential at the middle layers' cations, so they leave out surface states and confinement.", "the_film's_own_edges": {"r²SCAN+rVV10": {"top": {"ionisation_energy": 5.74, "electron_affinity": 3.76}, "bottom": {"ionisation_energy": 3.81, "electron_affinity": 1.82}, "gap": 1.99}, "one-shot HSE06": {"top": {"ionisation_energy": 6.4, "electron_affinity": 3.33}, "bottom": {"ionisation_energy": 4.46, "electron_affinity": 1.39}, "gap": 3.08}}, "the_crystal's_edges": {"r²SCAN+rVV10": {"top": {"ionisation_energy": 7.52, "electron_affinity": 3.13}, "bottom": {"ionisation_energy": 5.58, "electron_affinity": 1.19}, "gap": 4.38}, "one-shot HSE06": {"top": {"ionisation_energy": 8.26, "electron_affinity": 2.66}, "bottom": {"ionisation_energy": 6.32, "electron_affinity": 0.72}, "gap": 5.61}}, "change_in_the_crystal's_ionisation_energy_from_the_bare_film_as_the_faces'_mean": {"r²SCAN+rVV10": 0.36, "one-shot HSE06": 0.35, "methods_agree_on_the_sign": "yes"}, "a_triplet's_energy_over_this_state_in_r²SCAN+rVV10": "about 4.1. "}, "r²SCAN+rVV10_structure": {"about": "Coordinations are Hoppe's effective ones, with their weighted bond lengths. An anion's charge is Bader's, with its hydrogens'. A face's anions are those down to 1.2 Å under its outer layer of cations.", "space_group_within_0.05_A": "P1", "its_cut_leaves_two_like_faces": false, "the_crystal": {"coordination": 6.8, "bond_A": 2.148, "bader_charge_e": 2.68, "anions": ["4 O on 3 cations at 2.12 Å, -1.33 e", "4 O on 4 cations at 2.19 Å, -1.35 e"]}, "layers_of_cations_from_the_top": {"coordination": [5.8, 6.3, 6.6, 6.3, 6.4, 6.3, 6.9, 5.8], "bond_A": [2.116, 2.138, 2.135, 2.127, 2.133, 2.125, 2.157, 2.108], "bader_charge_e": [2.64, 2.67, 2.68, 2.68, 2.68, 2.67, 2.68, 2.61]}, "spacings_between_them_A": [1.592, 1.934, 1.697, 1.901, 1.725, 1.996, 1.452], "their_changes_from_the_crystal's_percent": [-11.2, 7.8, -5.4, 6.0, -3.8, 11.3, -19.0], "each_face's_anions_and_any_foreign_ones_inside": {"top": ["1 NH2 on 1 cation at 2.05 Å, -0.58 e", "1 O on 2 cations at 2.03 Å, -1.27 e", "3 O on 3 cations at 2.11 Å, -1.31 e", "1 OH on 2 cations at 2.21 Å, -0.71 e"], "bottom": ["1 NH2 on 1 cation at 2.11 Å, -0.62 e", "3 O on 3 cations at 2.12 Å, -1.31 e", "1 OH on 2 cations at 2.20 Å, -0.74 e"]}, "cell_A": [[5.273, 0.0, 0.0], [0.0, 7.175, 0.0], [0.0, 0.0, 31.6]], "fractional_positions": {"H": "0.5747 0.1193 0.7790; 0.7267 0.3194 0.7733; 0.1610 0.9374 0.7177; 0.7089 0.7158 0.2773; 0.9773 0.8041 0.2219; 0.7939 0.9887 0.2210", "N": "0.6052 0.2287 0.7595; 0.9026 0.9072 0.2399", "O": "0.3449 0.9556 0.7145; 0.2771 0.5009 0.6988; 0.8431 0.8879 0.6959; 0.7485 0.4679 0.6912; 0.1403 0.2152 0.6561; 0.6331 0.1524 0.6420; 0.2343 0.7511 0.6408; 0.7289 0.7069 0.6300; 0.3430 0.4698 0.5942; 0.8580 0.3975 0.5867; 0.2683 0.0022 0.5829; 0.7710 0.9668 0.5770; 0.1464 0.7220 0.5379; 0.6470 0.6594 0.5275; 0.2249 0.2491 0.5246; 0.7216 0.2169 0.5209; 0.3615 0.9676 0.4824; 0.8660 0.9131 0.4692; 0.2984 0.4999 0.4678; 0.7923 0.4672 0.4654; 0.1488 0.2206 0.4260; 0.6418 0.1546 0.4111; 0.2329 0.7514 0.4100; 0.7272 0.7172 0.4059; 0.8517 0.4107 0.3626; 0.3322 0.4705 0.3596; 0.2814 0.0075 0.3546; 0.7786 0.9634 0.3457; 0.1977 0.7326 0.3038; 0.6984 0.6302 0.3015; 0.2803 0.2443 0.2939; 0.7964 0.2391 0.2936", "Zr": "0.4728 0.2512 0.6987; 0.5341 0.7194 0.6873; 0.0252 0.4896 0.6464; 0.9587 0.9774 0.6389; 0.4642 0.7462 0.5819; 0.5241 0.2286 0.5810; 0.9761 0.4751 0.5285; 0.0245 0.9973 0.5269; 0.4831 0.2386 0.4685; 0.5383 0.7306 0.4667; 0.0349 0.4984 0.4171; 0.9737 0.9843 0.4089; 0.4787 0.7511 0.3542; 0.5523 0.2280 0.3455; 0.0462 0.4663 0.3101; 0.0430 0.0120 0.2977"}}, "notes_on_the_results": {"doubts": ["By formal charges, the crystal's polarisation and any moved ions leave over 11 μC/cm² on each face. So its energy and stress include those of the field and the changed polarisation throughout it, and aren't its faces' own.", "Any faces with which it leaves its phase are passed over, so its faces needn't be those that it has at other thicknesses.", "The bare film that its change counts from is only metastable, 0.37 J/m² over one that has left the phase, in r²SCAN+rVV10.", "No barrier towards the lower film was calculated, so this one may only rest on a shoulder on the way there."]}, "run_times": ["a crystal's r²SCAN+rVV10 relaxation in VASP, with steps from PET-MAD, 10 runs (12 to 24 atoms): 274 to 1,537 s each on 16 vCPUs (AMD EPYC, Intel Xeon).", "a search of the faces with the learned potential PET-MAD, 5 runs (48 to 56 atoms): 338 to 850 s each on 16 vCPUs (AMD EPYC, Intel Xeon).", "a film's r²SCAN+rVV10 relaxation in VASP, with steps from PET-MAD, 10 runs (48 to 56 atoms): 516 to 2,291 s each on 16 vCPUs (AMD EPYC, Intel Xeon).", "relaxations with the learned potential PET-MAD, 3 runs (48 to 56 atoms): 42 to 53 s each on 8 vCPUs (AMD EPYC, Intel Xeon).", "a film's single points in VASP, in r²SCAN+rVV10, r²SCAN, PBEsol and the LDA, with Bader's charges by critic2, 2 runs (48 to 56 atoms): 622 to 959 s each on 16 vCPUs (AMD EPYC, Intel Xeon).", "a film's r²SCAN+rVV10 single point in VASP, as a triplet (56 atoms): 2,344 s on 16 vCPUs (AMD EPYC).", "a film's one-shot HSE06 single point in VASP, after one in r²SCAN+rVV10, 2 runs (48 to 56 atoms): 748 to 891 s each on 16 vCPUs (AMD EPYC).", "a crystal's single points in VASP, in r²SCAN+rVV10, r²SCAN, PBEsol and the LDA, with Bader's charges by critic2 (12 atoms): 174 s on 8 vCPUs (AMD EPYC).", "a crystal's one-shot HSE06 single point in VASP, after one in r²SCAN+rVV10, 3 runs (12 atoms): 171 to 197 s each on 8 vCPUs (AMD EPYC).", "a crystal's single points in VASP, in r²SCAN+rVV10, r²SCAN, PBEsol and the LDA, with Bader's charges by critic2, 2 runs (12 atoms): 179 to 240 s each on 16 vCPUs (AMD EPYC).", "a film's HSE06 single point in VASP, after one in r²SCAN+rVV10 (48 atoms): 6,086 s on 32 vCPUs (AMD EPYC).", "a crystal's HSE06 single point in VASP, after one in r²SCAN+rVV10 (12 atoms): 850 s on 32 vCPUs (AMD EPYC).", "a crystal's r²SCAN+rVV10 relaxation in VASP, with steps from PET-MAD, 2 runs (12 atoms): 330 to 446 s each on 8 vCPUs (Intel Xeon).", "a molecule's r²SCAN+rVV10 relaxation in VASP, and its single points in the other functionals (4 atoms): 344 s on 16 vCPUs (Intel Xeon)."]}